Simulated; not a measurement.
{"formula": "K2Sr(SeO4)2", "space_group": "R-3m", "property": "orbital make-up of the electronic states", "method": {"name": "r²SCAN, with Löwdin's projections of the states", "program": "our DFT code", "known_error": "In our tests on 61 crystals, our DFT code and VASP agreed within 0.05 eV on a centre and 1 point on a share nine times in ten, but another choice of orbitals often changes a share by 10 to 60% of itself, and typically moves a centre by 0.1 eV, or by 0.3 for an early metal's d and 0.7 for a metal's p."}, "notes": ["Our DFT code projects the states on free atoms' orbitals, made orthogonal by Löwdin's method, and our own script averages over energy, so counts and shares are approximate.", "A shell's centre is the mean energy of the middle 80% of its filled states, over all its element's atoms, and its marks are the means around their 10% and 90% points. Its count includes its share of the bonds, so a formally empty shell has one too.", "What a shell has below the lowest energy that is counted, as in the 2s bands of N, O and F, is left out, so its count can be short.", "Energies are from the valence-band top, and states are counted down to −12 eV, or −17 for K 3p. A shell may have gaps between its marks, so its centre is a mean and needn't be a level. Weight in a distant band can pull a mark far out, and the centre too.", "The shares of the highest filled and the lowest empty state are means over any states that are degenerate with them. Those within 0.3 eV can differ, since a flatter band nearby can outweigh that state.", "The empty d shell of Sr is projected on for the shares, and not for the counts.", "The d shell of Sr is wide enough to take in part of the neighbours' states, so its weight in the filled states can be too high.", "These states are calculated without spin–orbit coupling, which would split Se 4p.", "The remaining notes are on the crystal's structure and ground state.", "The gap in r²SCAN is typically 20 to 30% too narrow, by our tests."], "caution": "Some of these results are doubtful; see the notes after them.", "structure": {"cell": {"a": 5.673, "c": 21.152}, "sites": [["K", "6c", 0, 0, 0.1992], ["Sr", "3a", 0, 0, 0], ["Se", "6c", 0, 0, 0.4012], ["O", "6c", 0, 0, 0.3236], ["O", "18h", 0.1586, 0.8414, 0.5733]], "relaxed_in": "r²SCAN", "starting_structure": "a calculated one, made by putting other elements into a structure from the Materials Project or the Crystallography Open Database and relaxing it with the learned potential PET-OMat"}, "values": {"filled_shells": {"K 3p": {"electrons_per_atom": 6.0, "centre_eV": -10.68, "lower_mark_eV": -10.8, "upper_mark_eV": -10.4}, "Se 4p": {"electrons_per_atom": 1.4, "centre_eV": -4.86, "lower_mark_eV": -5.2, "upper_mark_eV": -4.0}, "O 2p": {"electrons_per_atom": 5.0, "centre_eV": -1.79, "lower_mark_eV": -5.3, "upper_mark_eV": -0.2}}, "shares_within_0.3_eV_of_the_valence_band_top_percent": {"O 2p": 98, "the rest": 1}, "shares_within_0.3_eV_of_the_conduction_band_bottom_percent": {"O 2p": 31, "Sr 4d": 1, "the rest": 68}, "shares_of_the_highest_filled_state_percent": {"O 2p": 99, "the rest": 1}, "shares_of_the_lowest_empty_state_percent": {"O 2p": 28, "Sr 4d": 1, "the rest": 70}}, "ground_state": {"method": "r²SCAN", "program": "our DFT code", "energy_above_hull_meV_per_atom": 0, "magnetic_order": "none"}, "notes_on_the_results": {"notes": ["The highest energy at which K 3p holds most of the states is −10.49 eV, and the next band begins 1.25 eV above that.", "The rest of the states lies in shells that aren't named, such as most elements' outer s, or in no orbital, as between the atoms. At the conduction-band bottom it is so large that the named shells are a poor description. Most metals' empty p shells aren't projected on, so their neighbours' counts and shares take in part of that weight."]}, "run_times": {"this_property": ["Our DFT code, r²SCAN single point with density of states, 2 runs (13 atoms, 6×6×6 k-mesh, 12×12×12 k-mesh for the density of states): 11 to 21 s each on 16 vCPUs.", "Of these, the runs added for the analysis of the shells (methods run: r²SCAN) used 5.6 vCPU-minutes.", "Of these, the runs added for the analysis of the band edges (methods run: r²SCAN) used 2.9 vCPU-minutes.", "A calculation may also rest on runs that weren't added for it."]}}